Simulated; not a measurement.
{"formula": "GaAm2SbO7", "space_group": "Imma", "property": "electric field gradients and quadrupole couplings", "method": {"name": "r²SCAN", "program": "dft", "known_error": "In our tests on 74 crystals, none a known magnet or with a U, 83 quadrupole couplings lay typically 10% from the measured ones, but small ones can be far off, and in four salts with nearly degenerate d orbitals Fe's Mössbauer splittings were mostly 1.6 to 3 times too large."}, "notes": ["The gradients are for atoms at rest. Vzz is the tensor's principal value of largest size. A coupling is the size of eQVzz/h, for the isotope's tabulated quadrupole moment Q (Stone, IAEA, INDC(NDS)-0833, 2021). A site's number counts its element's sites in the structure's order.", "Spin–orbit coupling is left out, which can move the gradients at and beside Am and Sb. In our tests it moved some heavy elements' by next to nothing, and Bi's in Bi₂Se₃ by over half.", "The gradients are those of the magnetic state, whose order, uneven filling of the orbitals or slight distortion can give a site a gradient or an asymmetry that the structure's symmetry forbids. Where it makes a site's atoms differ, the largest is given. An NQR line leaves out the hyperfine field of that order, which would split it.", "The remaining notes are on the crystal's structure and ground state.", "Nearly all the compounds of Am from which the hull is built are copies of like elements' compounds, so a missing competing phase is likelier than usual.", "A partly filled 5f shell has several states in r²SCAN, and a calculation can end in one that is up to 0.1 eV per atom above the lowest, with another gap and another ranking of the magnetic orders. In our tests against measurement, r²SCAN bound trivalent americium too weakly, by about 0.8 eV for each Am atom, and tetravalent by 0.4. So it can make americium divalent where it really isn't.", "The ground state's moments on americium are the spins alone, without the orbital moments that spin–orbit coupling brings. In trivalent americium, the usual kind, the orbital moment cancels the spin, so americium may really have no moment.", "r²SCAN puts the filled 5f levels of americium too high and the empty ones too low, so the real gap may be much wider than r²SCAN's, as it was by 1.5 to 2 eV in our tests of three dioxides.", "The ground state's two gaps alone don't show whether spin–orbit coupling has inverted the bands.", "r²SCAN can choose the wrong magnetic order, or give one to a crystal that really has none."], "caution": "Some of these results are doubtful; see the notes after them.", "values": {"sites": {"Ga": {"Vzz_1e21_V_per_m2": -5.04, "asymmetry": 0.57, "isotope": "69Ga", "quadrupole_coupling_size_MHz": 20.8, "highest_NQR_line_MHz": 11.0}, "Am1": {"Vzz_1e21_V_per_m2": null}, "Am2": {"Vzz_1e21_V_per_m2": null}, "Sb": {"Vzz_1e21_V_per_m2": 12.7, "asymmetry": 0.29, "Vzz_axis": "at 85° to its shortest bond (to O)", "isotope": "121Sb", "quadrupole_coupling_size_MHz": 166, "highest_NQR_line_MHz": 49.1}, "O1": {"Vzz_1e21_V_per_m2": -4.96, "asymmetry": 0.65, "isotope": "17O", "quadrupole_coupling_size_MHz": 3.07, "highest_NQR_line_MHz": 0.861}, "O2": {"Vzz_1e21_V_per_m2": -6.99, "asymmetry": 0.98, "isotope": "17O", "quadrupole_coupling_size_MHz": 4.33, "highest_NQR_line_MHz": 1.15}, "O3": {"Vzz_1e21_V_per_m2": -0.26, "asymmetry": 0.54, "isotope": "17O", "quadrupole_coupling_size_MHz": 0.163, "highest_NQR_line_MHz": 0.047}, "O4": {"Vzz_1e21_V_per_m2": 7.4, "asymmetry": 0.72, "isotope": "17O", "quadrupole_coupling_size_MHz": 4.58, "highest_NQR_line_MHz": 1.27}}}, "structure": {"cell": {"a": 7.273, "b": 7.407, "c": 10.357}, "sites": [["Ga", "4c", 0.25, 0.25, 0.25], ["Am", "4a", 0, 0, 0], ["Am", "4d", 0.25, 0.25, 0.75], ["Sb", "4b", 0, 0, 0.5], ["O", "4e", 0, 0.25, 0.169], ["O", "4e", 0, 0.25, 0.5765], ["O", "4e", 0, 0.25, 0.8739], ["O", "16j", 0.201, 0.0435, 0.3751]], "relaxed_in": "r²SCAN", "starting_structure": "a guess, made by putting other elements into another crystal's structure, with its cell estimated from like compounds, by learned potentials and a fit to DFT's volumes"}, "ground_state": {"method": "r²SCAN", "program": "dft", "energy_above_hull_meV_per_atom": 0, "magnetic_order": "ferromagnetic"}, "notes_on_the_results": {"notes": ["In 10²¹ V/m², Vzz comes out as −33.6 (asymmetry 0.21) at Am1 and −36.1 (asymmetry 0.20) at Am2. That isn't given as a value, since the f shell may be partly filled, and this calculation can't be relied on for which of its orbitals are filled.", "By Löwdin's projections, Sb's p orbital along the axis of Vzz holds 0.57 electrons, and the two across it 0.59 each on average. These counts move charge from anions to cations, so they compare only between sites with like neighbours, and to about 0.03 electron. In our tests an imbalance of under 0.2 electron followed the gradient poorly.", "Where the asymmetry is near 1, Vzz's sign and axis say little."]}, "run_times": {"this_property": ["r²SCAN single point with electric field gradients (22 atoms, 192 k-points, spin-polarised): 63 s on 16 vCPUs (Intel Xeon).", "r²SCAN single point (22 atoms, 192 k-points, spin-polarised): 1.7 min on 16 vCPUs (Intel Xeon).", "Together these used 44 vCPU-minutes."]}}